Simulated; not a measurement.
{"formula": "ZnGaON", "space_group": "Pca2_1", "property": "point defect", "of": {"defect": "Ho on Zn's site"}, "method": {"name": "HSE06 supercell at one k-point, with the atoms held where r²SCAN left them after a search in PBEsol, and corrected for its size, with the 4f electrons of Ho held in the core, as many as Ho³⁺ has", "program": "VASP 6.6.1, with our DFT code for the band gap and the permittivities, and pydefect 0.10.1 for the correction", "known_error": "This sort of defect wasn't checked systematically, but donors' levels deeper than 0.1 eV were 0.3 eV from measured ones on average, and anion vacancies' 0.5 eV; any level at which the 4f shell of Ho gains or loses an electron is missing, and so is any charge that needs one."}, "notes": ["Charges from +1 to −1 were calculated, in a supercell of 64 atoms whose images lie 10.0 Å apart. There, at one mean-value k-point, away from Γ, VASP relaxed ten defect structures with PBEsol, and then, with r²SCAN, the best at each charge that the defect held. A relaxation stops, often at its first step in the second functional, once it is predicted to gain under 4 meV more in the first or 8 meV in the second, and that gain is counted. One that runs out of steps may have up to 50 meV left. The size correction (after Kumagai and Oba) uses a static permittivity of 9.0 to 10.6 by axis.", "Only the nearest neighbours are listed, so longer bonds may be left out.", "The remaining notes are on the crystal's structure and ground state.", "The gap of an oxide of Zn, Cd, In or tetravalent Sn in r²SCAN is often half the real one."], "caution": "Some of these results are doubtful; see the notes after them.", "values": {"host_band_gap_eV": 2.68, "stable_charges": [1, 0], "further_charges_may_be_stable": true, "transition_levels": [{"charges": "+1/0", "above_valence_band_eV": 2.65, "below_conduction_band_eV": 0.03, "kind": "shallow donor"}]}, "structure": {"cell": {"a": 5.561, "b": 6.41, "c": 5.206}, "sites": [["Zn", "4a", 0.0792, 0.1336, 0], ["Ga", "4a", 0.0876, 0.6168, 0.0008], ["O", "4a", 0.0735, 0.1325, 0.3904], ["N", "4a", 0.0905, 0.6184, 0.3694]], "relaxed_in": "r²SCAN", "starting_structure": "a calculated one from the Open Quantum Materials Database"}, "ground_state": {"method": "r²SCAN", "program": "our DFT code", "energy_above_hull_meV_per_atom": 10, "magnetic_order": "none"}, "notes_on_the_results": {"notes": ["VASP then ran HSE06 on two of the defect's structures and on the perfect cell, with the atoms held. Those are the states that were stable in r²SCAN or might become so, and the hybrid hasn't tested any other charge. The valence-band top is the perfect cell's highest level, moved by r²SCAN's step from its k-point to the true top, and the gap of 2.7 eV is HSE06's by our DFT code.", "As the Fermi level rises through the gap, the defect's charge goes from +1 to 0. (+1/0) is shallow: no deeper state of its electron was found, and a hydrogen-like model with a calculated band mass of 0.2 free-electron masses binds it by roughly 0.029 eV. No negative state was found to be stable in the gap.", "Counting from the valence-band top, the study from r²SCAN's energies, in the same gap, has (+1/0) shallow, about 0.029 eV from the conduction-band bottom by a hydrogen-like model.", "At a charge of +1, it has 3 O at 2.10 to 2.15 Å and 1 N at 2.18 Å, where Zn had 1 N at 1.97 Å and 3 O at 1.99 to 2.03 Å.", "In HSE06 some of the charge is in a band at a charge of 0, so that state is left out.", "The 4f electrons of Ho are held in the core, so any band edge, level or trapping that they would bring is left out. At a charge of −1 the extra electrons spread widely from each of the search's usual starting structures that settled in PBEsol, whose conduction band lies too low. So four distorted starting structures were relaxed again at a k-point where that band lies 0.93 eV higher. None gave a settled structure with those electrons localised in the gap. A DX centre isn't ruled out.", "These further numbers aren't settled. A state at a charge of 0 isn't counted, since some of the charge is in a band. If it is counted, then by HSE06's own states, at +1 and 0, (+1/0) lies 0.85 eV inside the conduction band. The energy of so spread an electron depends on the cell. At its one k-point, the perfect crystal's lowest empty level lies 1.25 eV above the conduction-band bottom, and the electron gains up to 0.18 eV by exchange with itself.", "A shallow level's depth isn't the hybrid's own, since the model takes its mass and permittivity from the study in r²SCAN. HSE06 often makes so wide a gap too narrow, by a few tenths of an eV or, in the widest, by over 2 eV, so levels may lie further from one edge or both than is given, and one just inside the true gap may be missed.", "The remaining notes are on the crystal's structure and ground state.", "The crystal lies 10 meV per atom above another structure of this formula, one from our own calculations in space group P3m1."]}, "run_times": {"this_property": ["Our DFT code, r²SCAN single point (16 atoms, 48 k-points): 11 s on 4 vCPUs (AMD EPYC).", "Our DFT code, HSE06 single point (16 atoms, 54 k-points): 50 s on 16 vCPUs (AMD EPYC).", "Our DFT code, r²SCAN single point with band energies (16 atoms, 108 k-points, bands at 4 k-points): 19 s on 4 vCPUs (AMD EPYC).", "Our DFT code, r²SCAN DFPT Γ-point phonons, permittivity and Born charges with their ground state (16 atoms, 96 k-points, further k-points of its own for the field's response): 70 s on 16 vCPUs (AMD EPYC).", "pydefect, finite-size charge corrections, 10 runs: 2 to 3 s each on 4 vCPUs (AMD EPYC), summing to 27 s.", "Its runs, timed or not, include those on the perfect crystal, and the semilocal search for the defect's structures."]}}